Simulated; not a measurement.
{"formula": "LaIn", "space_group": "Cmcm", "property": "plasma frequency and Fermi velocity", "method": {"name": "r²SCAN", "program": "The DFT code and BoltzTraP2 26.3.1", "known_error": "In our tests on 28 metals, its plasma frequencies missed the measured ones by 13% in the median and were mostly too high, most of all in the magnets Fe and FeSn, at 1.7 and 2.6 times the measured."}, "notes": ["BoltzTraP2 interpolated the bands from 1015 irreducible k-points. The sums over the Fermi surface are at 300 K, without spin–orbit coupling. The plasma frequency is Drude's, unscreened. All electrons are taken to have one mean free path λ, which isn't calculated. Correlations that make electrons heavier are left out."], "caution": "The crystal's structure or ground state is in some doubt; see the notes after the results.", "values": {"plasma_frequency_eV": 2.29, "rms_fermi_velocity_1e5_m_per_s": 3.8, "resistivity_times_mean_free_path_1e-16_ohm_m2": 37.7, "lowest_plasma_frequency_eV": 2.12, "highest_plasma_frequency_eV": 2.37, "resistivity_times_mean_free_path_along_best_axis_1e-16_ohm_m2": 34.7, "resistivity_times_mean_free_path_along_worst_axis_1e-16_ohm_m2": 43.4}, "structure": {"cell": {"a": 9.621, "b": 8.196, "c": 6.112}, "sites": [["La", "8g", 0.1817, 0.3335, 0.25], ["In", "4a", 0, 0, 0], ["In", "4c", 0, 0.6768, 0.25]], "relaxed_in": "r²SCAN", "starting_structure": "a calculated one from the Alexandria database"}, "ground_state": {"method": "r²SCAN", "program": "dft", "energy_above_hull_meV_per_atom": 26, "magnetic_order": "none"}, "notes_on_the_results": {"notes": ["The plasma frequency is 2.37 eV along c, 2.36 along b and 2.12 along a, with a root mean square of 2.29. On their own k-mesh, these sums have 0.42 states per eV and atom at the Fermi level.", "The resistivity times λ is 34.7 × 10⁻¹⁶ Ω m² along c, 36.1 along b and 43.4 along a, with a harmonic mean of 37.7.", "The remaining notes are on the crystal's structure and ground state.", "The crystal lies 26 meV per atom above another structure of this formula, one from our own calculations in space group I4/mmm.", "Another structure of this formula, one from the Materials Project in space group Pm-3m, lies 7 meV per atom below the crystal."]}, "run_times": {"this_property": ["r²SCAN single point with band energies (8 atoms, 192 k-points, bands at 63 k-points): 41 s on 4 vCPUs (Intel Xeon).", "r²SCAN single point with band energies, 6 runs (8 atoms, 192 k-points): from 17 s (bands at 150 k-points) to 44 s (bands at 1,015 k-points) on 16 vCPUs (Intel Xeon), summing to 2.3 min.", "BoltzTraP2, band interpolation and Boltzmann transport, 4 runs (8 atoms): from 2 s (7 bands, 63 irreducible k-points) to 5 s (7 bands, 1,015 irreducible k-points) on 4 vCPUs (AMD EPYC), summing to 12 s.", "Together these used 41 vCPU-minutes."]}}